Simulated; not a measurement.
{"formula": "K3WO(SH)S3", "space_group": "Pmn2_1", "property": "refractive index and optical absorption", "method": {"name": "r²SCAN+rVV10 by independent particles, moved to HSE06's gap, without excitons, local fields, phonons or spin–orbit coupling", "program": "dft", "known_error": "In our tests on 54 crystals with direct gaps over 1.2 eV, it missed the refractive index measured below the gap by 3% on average, while Abbe numbers were about a quarter too high, and absorption near the edge was often only half the measured."}, "notes": ["If p, d or f levels of W form a band edge, spin–orbit coupling mixes them, which can brighten a weak or forbidden transition, though not one that parity forbids, and can shrink the spread between polarisations.", "The onsets share the error of HSE06's gap. In our tests on 25 oxides of early transition metals to which it gave 2 to 4 eV, HSE06 missed the measured gap, mostly an edge of absorption, by 0.4 eV on average, and was usually too wide.", "Coordinates of k are in the reciprocal axes of the conventional cell.", "The remaining notes are on the crystal's structure and ground state.", "The gap in r²SCAN+rVV10 is typically 20 to 30% too narrow, by our tests."], "values": {"refractive_index_at_long_wavelengths": 2.0, "electronic_permittivity": 3.99, "refractive_index_at_589_nm": 2.1, "refractive_index_at_589_nm_by_polarisation": {"along a": 2.16, "along b": 2.14, "along c": 1.99}, "birefringence_at_long_wavelengths": 0.126, "birefringence_at_589_nm": 0.174, "abbe_number": 12, "onset_of_direct_absorption_at_1_per_μm_eV": 3.44, "onset_above_band_gap_eV": 0.16, "onset_of_direct_absorption_at_10_per_μm_eV": 3.65, "direct_absorption_at_589_nm_per_μm": 0, "efficiency_of_an_ideal_solar_cell_0.5_μm_thick_by_direct_absorption_percent": 1.7}, "structure": {"cell": {"a": 9.514, "b": 6.338, "c": 8.037}, "sites": [["K", "2a", 0, -0.0006, 0], ["K", "4b", 0.2285, 0.6079, 0.2557], ["W", "2a", 0, 0.9968, 0.51], ["O", "2a", 0, 0.8681, 0.3176], ["H", "2a", 0, 0.5911, 0.8243], ["S", "2a", 0, 0.3424, 0.4767], ["S", "2a", 0, 0.4964, 0.9744], ["S", "4b", 0.1888, 0.8999, 0.6507]], "relaxed_in": "r²SCAN+rVV10", "starting_structure": "a calculated one from the Materials Project"}, "ground_state": {"method": "r²SCAN+rVV10", "program": "dft", "energy_above_hull_meV_per_atom": 0, "magnetic_order": "none"}, "notes_on_the_results": {"notes": ["Every transition is moved up by 0.71 eV, which makes the least direct gap 3.27 eV, as in HSE06. That is also its band gap.", "The transition across r²SCAN+rVV10's least direct gap, at the zone-boundary point k = (0, 0.5, 0), is weak: its Kane energy 2|p|²/m is 0.04 eV, as a mean over polarisations (0.00 along a, 0.13 along b and 0.00 along c). The first transition at that point whose mean Kane energy is 1 eV or more lies 0.52 eV higher.", "Some polarisation reaches 1 per μm at 3.36 eV, and at 3.45 eV all of them do, a spread of 0.09 eV. By axis, it is first reached at 3.45 eV along a, 3.36 eV along b and 3.45 eV along c.", "Up to 10 eV, the mean ε₂, smoothed by 0.1 eV, has 6 peaks, of which the lowest in energy and the most prominent are 4.9 at 4.1 eV, 3.6 at 5.7 eV, 4.1 at 6.6 eV and 5.7 at 7.9 eV."]}, "run_times": {"this_property": ["HSE06 single point with band energies (20 atoms, 24 k-points, bands at 4 k-points): 50 s on 16 vCPUs (AMD EPYC).", "r²SCAN+rVV10 single point with independent-particle optics, 2 runs (20 atoms, 54 k-points): 52 s (1 k-point for the optics, 50 empty bands) and 14 min (99 empty bands, k·p interpolation between the k-points) on 4 vCPUs (AMD EPYC).", "Together these used 71 vCPU-minutes."]}}